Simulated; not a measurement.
{"material": "amorphous Ge₃₁As₁₂Te₄₇Se₁₀", "nominal_atomic_percent": {"As": 12.0, "Ge": 31.0, "Se": 10.0, "Te": 47.0}, "how_its_cells_were_made": "A learned potential (a NEP) cooled 6 melts of about 100 atoms (starting temperature 1200 K) at 0.7 K/ps, under 0.3 GPa, and another, PET-MAD, annealed them. VASP, in r²SCAN+rVV10 without spin, then relaxed each glass's atoms and volume at 0 K. The melts were cooled under a load, which was chosen to bring six trial glasses near their measured densities. So fast a quench leaves more disorder than a real glass has, and the composition may really crystallise or unmix.", "cell": "Number 2 of 6. One cell's values scatter about the glass's.", "atoms_in_the_cell": {"As": 12, "Ge": 31, "Se": 10, "Te": 47}, "structure": {"method": "A learned potential's quench, last relaxed in r²SCAN+rVV10 by our DFT code.", "cubic_cell_side_angstrom": 14.822, "positions_angstrom": {"As": [[10.42, 5.73, 9.82], [13.25, 1.25, 10.59], [0.72, 5.87, 3.01], [0.08, 3.32, 0.2], [14.46, 10.76, 8.55], [1.83, 7.18, 1.19], [11.17, 7.5, 12.85], [1.67, 13.85, 12.28], [3.55, 3.98, 7.54], [5.18, 14.23, 5.5], [3.99, 1.8, 10.75], [12.35, 14.05, 9.5]], "Ge": [[12.75, 13.17, 5.75], [13.67, 4.66, 1.9], [4.29, 5.65, 2.98], [7.21, 7.65, 5.12], [13.47, 10.13, 10.76], [8.6, 6.03, 11.66], [8.25, 4.03, 3.59], [7.74, 0.61, 10.74], [11.01, 1.7, 11.55], [11.22, 14.4, 3.23], [6.16, 8.05, 1.28], [5.73, 14.01, 9.68], [12.49, 3.19, 3.52], [11.53, 4.16, 5.68], [14.17, 14.67, 12.46], [14.53, 13.21, 8.75], [6.59, 4.89, 10.72], [3.98, 9.86, 9.07], [3.01, 4.01, 9.98], [3.71, 0.07, 2.33], [13.11, 7.55, 14.42], [1.09, 9.56, 1.36], [14.47, 4.38, 8.01], [13.31, 9.94, 4.96], [8.38, 9.9, 13.8], [7.42, 14.23, 2.37], [11.64, 6.6, 6.26], [6.5, 10.73, 7.29], [14.68, 1.17, 1.37], [6.0, 6.02, 6.6], [7.15, 10.69, 10.84]], "Se": [[9.32, 3.38, 5.79], [11.95, 6.01, 1.04], [0.02, 14.0, 6.53], [12.47, 3.11, 7.66], [12.25, 7.05, 10.78], [1.69, 14.4, 1.09], [8.72, 6.54, 3.71], [3.21, 0.53, 4.61], [10.87, 14.58, 5.68], [6.12, 8.78, 8.65]], "Te": [[10.65, 10.04, 12.57], [9.52, 2.05, 9.41], [7.21, 12.14, 13.28], [5.24, 12.78, 2.2], [12.18, 11.0, 7.22], [7.23, 1.01, 0.31], [5.73, 4.13, 4.75], [8.6, 8.98, 1.38], [7.04, 8.02, 12.49], [0.86, 8.91, 5.36], [9.49, 14.62, 12.6], [13.44, 9.96, 0.55], [4.46, 8.92, 14.24], [7.81, 12.58, 8.62], [7.35, 0.65, 4.66], [3.99, 11.3, 6.84], [0.62, 6.6, 13.78], [4.29, 6.01, 11.09], [2.1, 3.93, 1.87], [13.93, 6.9, 7.51], [5.02, 8.28, 3.65], [5.06, 2.18, 1.51], [1.97, 8.29, 9.66], [8.17, 10.08, 5.42], [1.91, 14.25, 9.69], [5.89, 5.53, 0.8], [12.64, 12.63, 11.7], [12.99, 14.57, 14.78], [0.49, 4.43, 10.5], [13.03, 12.11, 3.38], [3.45, 6.55, 6.94], [6.22, 2.58, 12.03], [9.45, 12.71, 2.16], [1.89, 10.68, 3.55], [14.24, 1.32, 3.93], [11.63, 8.15, 4.17], [4.53, 11.24, 11.17], [9.01, 4.38, 13.69], [2.84, 11.05, 0.06], [1.35, 3.13, 6.52], [2.88, 1.24, 13.07], [9.78, 7.47, 7.92], [11.59, 3.7, 13.1], [7.24, 4.39, 8.27], [1.19, 10.09, 11.62], [10.56, 2.0, 2.25], [5.22, 0.94, 7.65]]}}, "density": {"method": "The volume that VASP's r²SCAN+rVV10 gave after the learned potential's quench.", "known_error": "It was about 4% under the measured density in 32 chalcogenide glasses and films.", "g_per_cm3": 5.07}, "thermal_conductivity": {"method": "Calculated by the harmonic theory of Allen and Feldman, in r²SCAN+rVV10 without spin, by our plane-wave PAW DFT code. That relaxed the cell's atoms again at its volume, to 0.003 eV/Å, and found its force constants by perturbation theory, at 300 eV and Γ. They were interpolated to 4×4×4 wavevectors, with the long-ranged forces of the Born charges. A mode's diffusivity sums its couplings to the others by the heat flux, and we gave that sum's delta function a Gaussian's standard deviation of 0.33 meV, which is four spacings of the lower half of the modes. The modes have Bose–Einstein statistics, and the structure is frozen at every temperature. Anharmonicity, the long free paths of sound waves, any electrons' heat and a film's interfaces are left out.", "known_error": "It usually reads low, and it failed its check on changes. For about 35 chalcogenide glasses and films at room temperature, it gave a median of about 0.75 of the measured value, and 0.6 to 1.15 for eight in ten. Most bulk selenides read about 0.7, as did Ge₂Sb₂Te₅, the best-measured film, while one laboratory's films and two Te-rich glasses mostly read high. It followed the changes among bulk Ge–Ga–Se glasses, but among like tellurides it did worse than assuming none. Other temperatures are unchecked, and many such glasses soften or crystallise below 600 K.", "at_300_k_w_per_m_k": 0.125, "along_x_y_and_z_at_300_k_w_per_m_k": [0.132, 0.117, 0.126], "by_temperature_w_per_m_k": {"100 K": 0.116, "150 K": 0.122, "200 K": 0.124, "250 K": 0.125, "300 K": 0.125, "400 K": 0.126, "500 K": 0.126, "600 K": 0.126}}, "dielectric_response": {"method": "Perturbation theory in r²SCAN+rVV10 by our DFT code, on one shifted k-point, with the ions' part from the harmonic modes at Γ. One soft mode can dominate that part in a cell.", "known_error": "These weren't checked against measurements, and defect levels in a quenched cell's gap can inflate them. In 99 chalcogenide cells the electronic constant was a median 6% above that of a method in VASP, and the static one 9%. In this cell, the program warned that the k-points may be too few for this response.", "electronic_dielectric_constant": 13.0, "static_dielectric_constant": 18.5, "mean_born_charges_e": {"As": 0.26, "Ge": 1.97, "Se": -1.75, "Te": -0.99}}, "run_times": ["r²SCAN+rVV10 relaxation, perturbation theory with a field and Allen–Feldman sums in our DFT code (100 atoms): 2,707 s on 16 vCPUs (AMD EPYC)."]}